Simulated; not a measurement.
{"formula": "Ca3PdN", "space_group": "Pm-3m", "property": "electric field gradients and quadrupole couplings", "method": {"name": "r²SCAN", "program": "dft", "known_error": "In our tests on 74 crystals, 83 quadrupole couplings of various elements lay typically 10% from the measured ones, and within 25% four times in five, though small ones can be far off."}, "notes": ["The gradients are for atoms at rest. Vzz is the tensor's principal value of largest size. A coupling is the size of eQVzz/h, for the isotope's tabulated quadrupole moment Q (Stone, IAEA, INDC(NDS)-0833, 2021)."], "values": {"sites": {"Ca": {"Vzz_1e21_V_per_m2": -10.6, "asymmetry": 0.0, "Vzz_axis": "along ⟨100⟩ (towards a neighbouring N)", "isotope": "43Ca", "quadrupole_coupling_size_MHz": 10.5, "highest_NQR_line_MHz": 2.25}, "Pd": {"Vzz_1e21_V_per_m2": 0.0}, "N": {"Vzz_1e21_V_per_m2": 0.0}}}, "structure": {"cell": {"a": 4.776}, "sites": [["Ca", "3c", 0, 0.5, 0.5], ["Pd", "1a", 0, 0, 0], ["N", "1b", 0.5, 0.5, 0.5]], "relaxed_in": "r²SCAN", "starting_structure": "a calculated one, made by putting other elements into a structure from the Materials Project or the Crystallography Open Database and relaxing it with the learned potential PET-OMat"}, "ground_state": {"method": "r²SCAN", "program": "dft", "energy_above_hull_meV_per_atom": 58, "magnetic_order": "none"}, "notes_on_the_results": {"notes": ["Among the atoms of Ca, Vzz lies along 3 different directions."]}, "run_times": {"this_property": ["r²SCAN single point with electric field gradients, 2 runs (5 atoms): 8 s (13×13×13 k-mesh) and 14 s (3,456 k-points) on 4 vCPUs (AMD EPYC)."]}}